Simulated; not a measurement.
{"formula": "LuIr2", "space_group": "Fd-3m", "property": "relaxed structure and ground state", "method": {"name": "OFR2", "program": "VASP 6.6.1", "in_general": "The crystal is relaxed with density functional theory in VASP, a plane-wave PAW code, using OFR2, a meta-GGA functional that takes the density's Laplacian in place of the orbitals' kinetic energy, with spin. DFT starts from a learned potential's guess (PET-MAD or PET-OMat) where that lies near the starting structure, and from the starting structure too where the guess goes far. A few collinear magnetic orders are tried wherever a moment survives, and the relaxation keeps the starting symmetry unless such an order lowers it. All this is at 0 K, for perfectly ordered crystals, without zero-point energy, spin–orbit coupling, a Hubbard U or long-range dispersion forces. VASP gives the energies, forces and stresses, and our own optimiser moves the atoms and the cell, with the stress corrected for the finite cutoff. In our tests 14 of 17 magnets with up to four atoms gave a result, for 4 to 38 core-hours each, and most larger ones hadn't after three hours on 16 CPUs. Its stress missed its energy's slope by enough to move the volumes of elemental H, Mn and Fe by 4 to 5%, and its forces on Zr were noisy by up to 0.08 eV/Å. Two elements that it doesn't take here converged in it to energies that seem too low by over 0.1 eV per atom, and a compound could do the same.", "caveats": ["In our tests this functional took one or more elements, which it isn't run on, to energies that seem too low by over 0.1 eV per atom. A compound could do the same."]}, "structure": {"origin_choice": 2, "cell": {"a": 7.435}, "sites": [["Lu", "8a", 0.125, 0.125, 0.125], ["Ir", "16d", 0.5, 0.5, 0.5]], "relaxed_in": "OFR2", "starting_structure": "a measured one from the Crystallography Open Database", "before_relaxation": {"space_group": "Fd-3m", "origin_choice": 2, "cell": {"a": 7.453}, "sites": [["Lu", "8a", 0.125, 0.125, 0.125], ["Ir", "16d", 0.5, 0.5, 0.5]]}}, "values": {"volume_Å3_per_atom": 17.13, "density_g_per_cm3": 18.08, "formation_energy_eV_per_atom": -0.825, "band_gap_eV": 0.0, "magnetic_order": "none"}, "measured": ["Measured at an unlisted temperature: a = 7.453 Å (Takano et al., Solid State Communications 61, 611, 1987; COD 1522985). The relaxed volume is 0.7% smaller."], "notes_on_the_results": {"notes": ["Relaxed LuIr₂: space group Fd-3m, 6 atoms in the primitive cell, 17.13 Å³ per atom, 18.08 g/cm³", "Neighbours: Lu has 12 Ir at 3.08 Å and 4 Lu at 3.22 Å. Ir has 6 Ir at 2.63 Å and 6 Lu at 3.08 Å [icosahedron].", "Formation energy: −0.825 eV per atom, from hcp Lu (space group P6_3/mmc) and fcc Ir (space group Fm-3m).", "Magnetism: no moments. No lower state came from starting with parallel or opposed spins.", "Band gap (OFR2): none, so it is a metal. The density of states at the Fermi level, averaged over about 0.1 eV, is 0.56 per eV per atom."]}, "run_times": {"this_calculation": ["VASP, OFR2 single point, 6 runs (6 atoms): from 2.4 min (6×6×6 k-mesh, light settings) to 5.5 min (6×6×6 k-mesh, spin-polarised, light settings) on 4 vCPUs (AMD EPYC), summing to 24 min.", "VASP, OFR2 single point, 3 runs (spin-polarised, light settings): from 2.6 min (6 atoms, 6×6×6 k-mesh) to 14 min (12 atoms, 108 k-points) on 16 vCPUs (AMD EPYC), summing to 24 min.", "The learned potential PET-OMat, finite-difference Hessian to precondition DFT's relaxation (6 atoms): 11 s on 4 vCPUs (Intel Xeon).", "VASP, OFR2 relaxation (6 atoms, 6×6×6 k-mesh, 3 steps): 3.4 min on 16 vCPUs (AMD EPYC).", "VASP, OFR2 single point with band energies (6 atoms, 432 k-points, bands at 45 k-points): 2.9 min on 16 vCPUs (AMD EPYC).", "Together these used 9.6 vCPU-hours."]}}